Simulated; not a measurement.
{"formula": "Pd5InP", "space_group": "P4/mmm", "property": "phonon spectrum", "method": {"name": "harmonic phonons by finite displacements in r²SCAN", "program": "The DFT code for the forces and phonopy 4.13 for the interpolation, with our own scripts for the force constants and sums", "known_error": "In our tests on crystals that r²SCAN makes metals without moments, the entropy at 298 K was typically 2% from the measured one and at worst 13% too low (13 crystals), the highest optical frequency at Γ, without any longitudinal shift, typically 4% and at worst 14% (14), and the zone's boundary wasn't tested."}, "notes": ["The force constants are from frozen waves at 7 distinct wavevectors, on a superlattice that is at least 11 Å across.", "The electrons are smeared by 0.15 eV, which weakens any anomaly that comes from the Fermi surface.", "The sums over the modes are given whether or not the crystal survives to each temperature, and leave out anharmonicity, thermal expansion and the electrons' part.", "The k-points can move a metal's low modes far: in our tests a denser mesh raised one by half in one metal, and made a large imaginary one real in another.", "An instability that the Fermi surface causes between the calculated wavevectors could be missed, as could a weak one to a uniform strain.", "The Debye temperature is that of a Debye spectrum with the same mean frequency, and can lie far from the usual one, which rests on the sound waves.", "The dispersion's lines are in the reciprocal axes of the conventional cell, and run from Γ up to the wave that doubles the primitive cell. A point with * is interpolated, which is least sure for the lowest branches, and can make a real mode imaginary."], "values": {"has_imaginary_modes": false, "highest_frequency_cm-1": 329, "optical_frequencies_at_gamma_cm-1": [77, 77, 102, 102, 112, 124, 152, 152, 166, 174, 179, 187, 187, 193, 193, 285, 285, 321], "frequencies_at_zone_boundary_cm-1": {"Z": [41, 41, 61, 61, 101, 107, 108, 108, 117, 135, 156, 156, 167, 177, 177, 198, 203, 203, 287, 287, 329], "A": [56, 58, 76, 76, 82, 100, 100, 105, 105, 139, 158, 161, 161, 180, 185, 185, 192, 224, 293, 328, 328], "M": [59, 59, 80, 80, 84, 104, 105, 113, 113, 127, 135, 135, 166, 184, 189, 197, 197, 219, 296, 325, 325], "X": [75, 88, 105, 114, 115, 118, 124, 132, 134, 139, 149, 152, 157, 159, 170, 172, 176, 182, 278, 290, 328], "R": [86, 89, 96, 114, 117, 119, 131, 136, 136, 147, 148, 150, 155, 156, 171, 171, 178, 184, 279, 295, 327]}, "dispersion_cm-1": {"(ζ, 0, 0)": {"ζ = 0": [0, 0, 0, 77, 77, 102, 102, 112, 124, 152, 152, 166, 174, 179, 187, 187, 193, 193, 285, 285, 321], "ζ = 1/8*": [24, 32, 48, 82, 84, 105, 106, 111, 123, 149, 150, 164, 173, 177, 185, 190, 190, 192, 285, 291, 316], "ζ = 1/4*": [46, 62, 89, 94, 100, 106, 113, 117, 125, 141, 145, 164, 168, 178, 178, 182, 182, 193, 283, 304, 306], "ζ = 3/8*": [65, 88, 95, 108, 111, 120, 126, 127, 127, 135, 138, 161, 166, 167, 169, 173, 181, 186, 279, 294, 322], "ζ = 1/2": [75, 88, 105, 114, 115, 118, 124, 132, 134, 139, 149, 152, 157, 159, 170, 172, 176, 182, 278, 290, 328]}, "(ζ, ζ, 0)": {"ζ = 0": [0, 0, 0, 77, 77, 102, 102, 112, 124, 152, 152, 166, 174, 179, 187, 187, 193, 193, 285, 285, 321], "ζ = 1/8*": [26, 35, 76, 76, 98, 102, 111, 115, 122, 147, 148, 162, 171, 174, 181, 188, 193, 193, 287, 295, 311], "ζ = 1/4*": [47, 67, 73, 100, 111, 115, 122, 129, 130, 138, 147, 147, 149, 170, 178, 190, 190, 201, 295, 297, 312], "ζ = 3/8*": [62, 69, 86, 93, 99, 103, 112, 113, 116, 131, 132, 138, 174, 177, 184, 190, 194, 212, 293, 316, 323], "ζ = 1/2": [59, 59, 80, 80, 84, 104, 105, 113, 113, 127, 135, 135, 166, 184, 189, 197, 197, 219, 296, 325, 325]}, "(0, 0, ζ)": {"ζ = 0": [0, 0, 0, 77, 77, 102, 102, 112, 124, 152, 152, 166, 174, 179, 187, 187, 193, 193, 285, 285, 321], "ζ = 1/8*": [14, 14, 30, 75, 75, 103, 103, 111, 125, 152, 152, 164, 166, 185, 185, 186, 196, 196, 286, 286, 322], "ζ = 1/4*": [26, 26, 58, 70, 70, 106, 106, 110, 129, 150, 154, 154, 166, 181, 181, 192, 199, 199, 286, 286, 325], "ζ = 3/8*": [36, 36, 64, 64, 84, 108, 108, 108, 129, 135, 155, 155, 166, 178, 178, 196, 202, 202, 287, 287, 328], "ζ = 1/2": [41, 41, 61, 61, 101, 107, 108, 108, 117, 135, 156, 156, 167, 177, 177, 198, 203, 203, 287, 287, 329]}}, "density_of_states": {"bin_width_cm-1": 20, "percent_of_modes": [0, 1, 3, 7, 10, 14, 13, 12, 12, 14, 2, 0, 0, 0, 7, 4, 3]}, "mean_frequency_cm-1": 158, "mean_frequency_by_element_cm-1": {"Pd": 139, "In": 126, "P": 283}, "debye_temperature_of_the_mean_frequency_K": 303, "widest_gap_cm-1": 54, "branch_groups": [{"branches": 18, "range_cm-1": [0, 224], "kinetic_energy_percent": {"Pd": 81, "In": 17}}, {"branches": 3, "range_cm-1": [278, 329], "kinetic_energy_percent": {"P": 87, "Pd": 13}}], "zero_point_energy_meV_per_atom": 29.4, "vibrational_free_energy_meV_per_atom": {"50 K": 29, "100 K": 25, "200 K": 5, "298 K": -27, "600 K": -165, "1000 K": -409}, "vibrational_entropy_J_per_K_mol_atoms": {"50 K": 3.6, "100 K": 12.1, "200 K": 25.8, "298 K": 34.9, "600 K": 51.9, "1000 K": 64.5}, "isochoric_heat_capacity_J_per_K_mol_atoms": {"50 K": 7.9, "100 K": 16.6, "200 K": 22.1, "298 K": 23.6, "600 K": 24.6, "1000 K": 24.8}, "isochoric_specific_heat_at_298_K_J_per_g_K": 0.243, "mean_on_site_force_constant_N_per_m": {"Pd": 137, "In": 117, "P": 153}, "rms_displacement_along_one_axis_at_298_K_Å": {"Pd": 0.078, "In": 0.078, "P": 0.073}, "rms_displacement_along_one_axis_at_0_K_Å": {"Pd": 0.036, "In": 0.036, "P": 0.046}, "rms_displacement_by_axis_at_298_K_Å": {"Pd": {"c": 0.075, "perpendicular to c": 0.079}, "In": {"c": 0.078, "perpendicular to c": 0.079}, "P": {"c": 0.077, "perpendicular to c": 0.071}}}, "structure": {"cell": {"a": 3.948, "c": 6.962}, "sites": [["Pd", "1a", 0, 0, 0], ["Pd", "4i", 0, 0.5, 0.2988], ["In", "1c", 0.5, 0.5, 0], ["P", "1b", 0, 0, 0.5]], "relaxed_in": "r²SCAN", "starting_structure": "a calculated one from the Materials Project"}, "ground_state": {"method": "r²SCAN", "program": "dft", "energy_above_hull_meV_per_atom": 0, "magnetic_order": "none"}, "notes_on_the_results": {"notes": ["The zone's boundary is listed only where a wave doubles the cell. The softest mode there has 75% of its kinetic energy on Pd and 25% on In, and moves the atoms mostly perpendicular to c."]}, "run_times": {"this_property": ["r²SCAN single point (7 atoms, 1,024 k-points): 23 s on 4 vCPUs (Intel Xeon).", "r²SCAN single point, 30 runs: from 14 s (7 atoms, 1,024 k-points) to 4.1 min (28 atoms, 256 k-points) on 16 vCPUs, summing to 32 min.", "phonopy, phonon spectrum and thermal properties from given force constants (7 atoms): 1 s on 4 vCPUs (Intel Xeon).", "phonopy, phonon density of states from given force constants (7 atoms): 1 s on 4 vCPUs (Intel Xeon).", "phonopy, phonon dispersion from given force constants (7 atoms): 1 s on 4 vCPUs (Intel Xeon).", "Together these used 8.6 vCPU-hours."]}}